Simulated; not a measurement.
{"formula": "Cd2Sn2As3P", "space_group": "C2", "property": "spin–orbit splittings at the band edges", "method": {"name": "r²SCAN with spin–orbit coupling", "program": "dft", "known_error": "In our tests on 11 semiconductors with no atom heavier than tellurium, r²SCAN's split-off energies were typically 5% under the measured ones (in Carrier and Wei, arXiv:cond-mat/0403409), while its gaps are usually too narrow, and its spin splittings have had only one test against measurement (Sakano et al., arXiv:1205.3005)."}, "notes": ["The bands, and so the gap, were made self-consistent with spin–orbit coupling, with no atom moved.", "The remaining notes are on the crystal's structure and ground state.", "The ground state's two gaps alone don't show whether spin–orbit coupling has inverted the bands."], "caution": "Some of these results are doubtful; see the notes after them.", "structure": {"cell": {"a": 13.291, "b": 6.078, "c": 6.043, "beta": 116.79}, "sites": [["Cd", "4c", 0.1204, 0, 0.8606], ["Sn", "4c", 0.1243, 0.4886, 0.3774], ["As", "2a", 0, 0.7381, 0], ["As", "4c", 0.2502, 0.7404, 0.7494], ["P", "2b", 0, 0.2542, 0.5]], "relaxed_in": "r²SCAN+rVV10", "starting_structure": "a calculated one from the Open Quantum Materials Database"}, "values": {"r²SCAN_gap_without_the_coupling_eV": 0.19, "r²SCAN_gap_with_the_coupling_eV": 0.15, "valence_top_at": "Γ", "conduction_bottom_at": "Γ", "valence_spin_splitting_meV": 6, "valence_spin_splitting_coefficient_α_eV_Å": 1.1, "conduction_spin_splitting_meV": 3, "conduction_spin_splitting_coefficient_α_eV_Å": 1.0}, "ground_state": {"method": "r²SCAN+rVV10", "program": "dft", "energy_above_hull_meV_per_atom": 2, "magnetic_order": "none"}, "notes_on_the_results": {"notes": ["r²SCAN's gap with the coupling, 0.15 eV, is well under HSE06's with spin–orbit coupling, 0.44, which can make the spin splittings many times too large.", "Without the coupling, the valence edge at Γ has three levels within 136 meV. With it, the second pair of levels there lies 90 meV lower than the first, and the third 316 meV lower. The closest fit to one threefold level has a split-off energy of 253 meV. That doesn't count as a value, since the coupling may have carried them past the other edge.", "Without the coupling, the conduction edge isn't a threefold level that lies clear of the other bands, so it gets no split-off energy.", "Spins at the valence edge: the band's two branches lie 5.8 meV apart. The edge lies 0.005 Å⁻¹ from Γ, where time reversal makes them meet, and 1.4 meV higher than the band there. Near Γ they part by 2αk, with a linear coefficient α of 1.07 eV Å along [1 0 1], 0.43 along [0 0 1], and 0.19 at right angles to both. The spins mix Rashba's pattern with a radial one. Their component along any one axis makes up at most 88% of their squared length, with each direction of k weighted by its splitting squared. But the spin–orbit field that splits the branches keeps less to one axis than the spins do, since they follow it more fully along some axes than along others. The field's share, which is the largest α² over the sum of α² along α's three principal axes, is 84%, and counts as the overall share.", "Spins at the conduction edge: the band's two branches lie 3.0 meV apart. Near Γ they part by 2αk, with a linear coefficient α of 1.03 eV Å along [1 0 1], 0.52 along [0 0 1], and next to nothing at right angles to both. The spins circle round the point at right angles to k, in Rashba's pattern. Their component along any one axis makes up at most 81% of their squared length, with each direction of k weighted by its splitting squared.", "The remaining notes are on the crystal's structure and ground state.", "In r²SCAN+rVV10, a gap as narrow as this crystal's is often half the real one, or less."]}, "run_times": {"this_property": ["r²SCAN single point, 2 runs (8 atoms): 6 s (50 k-points) and 12 s (200 k-points) on 4 vCPUs (AMD EPYC).", "r²SCAN single point with band energies (8 atoms, 120 k-points, bands at 157 k-points): 17 s on 16 vCPUs (Intel Xeon).", "r²SCAN single point with band energies, 2 runs (8 atoms, 120 k-points, bands at 5 k-points): 10 to 22 s each on 4 vCPUs (AMD EPYC).", "r²SCAN+SOC single point with band energies (8 atoms, 75 k-points, with a search for the band edges): 2.5 min on 16 vCPUs (AMD EPYC).", "Together these used 48 vCPU-minutes."]}}